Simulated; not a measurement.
{"formula": "HgS", "space_group": "P3_221", "property": "point defect", "of": {"defect": "N on S's site"}, "method": {"name": "HSE06 supercell at one k-point, with the atoms relaxed from where r²SCAN+rVV10 left them after a search in PBEsol, and corrected for its size, with r²SCAN+rVV10's changes of energy in a larger supercell of 144 atoms", "program": "VASP 6.6.1, with our DFT code for the band gap and the permittivities, and pydefect 0.10.1 for the correction", "known_error": "Only two deep acceptors' levels were checked, which were 0.06 and 0.13 eV deeper than measured; those tests had no larger supercell and no relaxation in the hybrid."}, "notes": ["Charges from +3 to −1 were calculated, in a supercell of 54 atoms whose images lie 12.0 Å apart. There, at one mean-value k-point, away from Γ, VASP relaxed 29 defect structures with PBEsol, and then, with r²SCAN+rVV10, the best at each charge that the defect held. A relaxation stops, often at its first step in the second functional, once it is predicted to gain under 4 meV more in the first or 8 meV in the second, and that gain is counted. One that runs out of steps may have up to 50 meV left. The size correction (after Kumagai and Oba) uses a static permittivity of 15 to 21 by axis.", "Only the nearest neighbours are listed, so longer bonds may be left out.", "The remaining notes are on the crystal's structure and ground state.", "The gap in r²SCAN+rVV10 is typically 20 to 30% too narrow, by our tests."], "caution": "Some of these results are doubtful; see the notes after them.", "structure": {"cell": {"a": 4.161, "c": 9.534}, "sites": [["Hg", "3a", 0.2768, 0, "2/3"], ["S", "3b", 0.5076, 0, "1/6"]], "relaxed_in": "r²SCAN+rVV10", "starting_structure": "a measured one from the Crystallography Open Database"}, "values": {"host_band_gap_eV": 2.26, "stable_charges": [2, 1, -1], "further_charges_may_be_stable": true, "transition_levels": [{"charges": "+2/+1", "above_valence_band_eV": 0.6, "below_conduction_band_eV": 1.66}, {"charges": "+1/-1", "above_valence_band_eV": 1.16, "below_conduction_band_eV": 1.11}]}, "ground_state": {"method": "r²SCAN+rVV10", "program": "our DFT code", "energy_above_hull_meV_per_atom": 0, "magnetic_order": "none"}, "notes_on_the_results": {"notes": ["VASP then relaxed the perfect cell and five of the defect's structures in HSE06, on the same lattice but without dispersion forces. The perfect cell's atoms moved by up to 0.02 Å, which gained 0.06 eV, and the defect's structures were given the same moves beforehand. The valence-band top is the perfect cell's highest level, moved by r²SCAN's step from its k-point to the true top. The gap of 2.26 eV is HSE06's by our DFT code on r²SCAN's structure, plus the 0.05 eV by which relaxing widened it at the cell's k-point. These values leave out spin–orbit coupling, which narrows the ground state's gap by 0.02 eV.", "With r²SCAN+rVV10, VASP also relaxed the states that are stable or nearly so in a larger supercell, of 144 atoms whose images lie 15.7 Å apart, and corrected them likewise. That changed their energies by +0.45 eV at +3, +0.34 eV at +2, +0.22 eV at +1, −0.02 eV at 0 and 0.00 eV at −1. HSE06 wasn't run in that cell, and its energies at those charges are given the same changes. A still larger cell might move a level by up to as much again, either way.", "As the Fermi level rises through the gap, the defect's charge goes from +2 to +1, then −1. (+2/+1) lies 0.60 eV above the valence-band top and 1.66 eV below the conduction-band bottom. (+1/−1) lies 1.16 eV above the valence-band top and 1.11 eV below the conduction-band bottom. It takes more than one electron at once, but there the charge 0 lies 0.07 eV higher, so near that a negative U isn't shown.", "Counting from the valence-band top, the study from r²SCAN+rVV10's energies, in HSE06's gap of 2.21 eV on r²SCAN's structure, has (+2/+1) at 0.56 eV; (+1/0) at 0.96 eV; (0/−1) at 0.98 eV.", "At a charge of −1, it has 3 Hg at 2.09 to 2.25 Å, where S had 2 Hg at 2.37 Å, and one Hg atom has moved 0.9 Å towards the defect's site. At a charge of +1, it has 1 S at 1.69 Å and 2 Hg at 2.17 Å, where S had 2 Hg at 2.37 Å, and lies 0.4 Å off the site, and one S atom has moved 2.8 Å towards the defect's site. At a charge of +2, with one unpaired electron and 89% of the atoms' spin on one N and one S, it has 1 S at 1.61 Å and 2 Hg at 2.20 Å, where S had 2 Hg at 2.37 Å, and one S atom has moved 2.8 Å towards the defect's site.", "The defect's own relaxation in HSE06 gained 0.10 eV at +3, 0.05 eV at +2, 0.04 eV at +1, 0.02 eV at 0 and 0.01 eV at −1.", "The following capture's numbers are only for information, and aren't settled, since one of its two states isn't counted as stable. At a charge of 0 the defect can capture an electron from the conduction-band bottom, which frees 1.17 eV. The atoms then move, by 12.9 amu^½ Å in mass-weighted distance, and give 0.70 eV to phonons, so the emission peaks at 0.48 eV. Of that relaxation, 0.16 eV is the correction for the cell's size, mostly for the ions' polarisation beyond it. The motion and its forces are only those within the cell. By the forces that set off that motion, the phonons' mean energy is 14 meV, and so the Huang–Rhys factor is 48. That makes the band 0.24 eV wide at half its height in the cold, and 0.45 eV at 300 K. The two states' parabolas cross 0.08 eV up, which is the classical barrier to capture without light. Any error in HSE06's gap passes into these energies. This capture is at the level (0/−1), 1.09 eV above the valence-band top and 1.17 eV below the conduction-band bottom. That isn't among the levels above, since the state at a charge of 0 misses being stable by 0.07 eV where it comes nearest. In that state, with one unpaired electron and 87% of the atoms' spin on one N, it has 3 Hg at 2.10 to 2.55 Å, where S had 2 Hg at 2.37 Å, and lies 0.5 Å off the site.", "At a charge of +3 at least one starting structure didn't settle, or rearranged the whole cell, and is left out."]}, "run_times": {"this_property": ["Our DFT code, r²SCAN single point, 2 runs (6 atoms): 6 s (72 k-points) and 11 s (300 k-points) on 4 vCPUs (AMD EPYC).", "Our DFT code, r²SCAN single point with band energies, 4 runs (6 atoms): from 6 s (72 k-points, bands at 12 k-points) to 11 s (72 k-points, bands at 69 k-points) on 4 vCPUs (AMD EPYC), summing to 30 s.", "Our DFT code, HSE06 single point with band energies (6 atoms, 72 k-points, bands at 2 k-points): 20 s on 16 vCPUs (AMD EPYC).", "Our DFT code, r²SCAN DFPT Γ-point phonons, permittivity and Born charges with their ground state (6 atoms, 144 k-points, further k-points of its own for the field's response): 19 s on 16 vCPUs (AMD EPYC).", "pydefect, finite-size charge corrections, 39 runs: 2 to 4 s each on 4 vCPUs, summing to 98 s.", "Its runs, timed or not, include those on the perfect crystal, and the semilocal search for the defect's structures."]}}